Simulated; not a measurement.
{"formula": "Na3AsS3", "space_group": "P2_13", "property": "point defect", "of": {"defect": "interstitial S"}, "method": {"name": "r²SCAN supercell at one k-point, searched from several starting structures in PBEsol, corrected for its size, and set against HSE06's band edges", "program": "VASP 6.6.1, with our DFT code for the band edges and the permittivity, and pydefect 0.10.1 for the correction"}, "notes": ["The remaining notes are on the crystal's structure and ground state.", "The gap in r²SCAN is typically 20 to 30% too narrow, by our tests."], "caution": "Some of these results are doubtful; see the notes after them.", "structure": {"cell": {"a": 8.533}, "sites": [["Na", "4a", 0.0814, 0.0814, 0.0814], ["Na", "4a", 0.3115, 0.3115, 0.3115], ["Na", "4a", 0.8183, 0.8183, 0.8183], ["As", "4a", 0.5278, 0.5278, 0.5278], ["S", "12b", 0.0016, 0.2245, 0.3948]], "relaxed_in": "r²SCAN", "starting_structure": "a measured one from the Crystallography Open Database"}, "values": {"host_band_gap_eV": 3.43, "stable_charges": [2, 1, 0, -2], "further_charges_may_be_stable": true, "transition_levels": [{"charges": "+2/+1", "above_valence_band_eV": 0.35, "below_conduction_band_eV": 3.08}, {"charges": "+1/0", "above_valence_band_eV": 0.52, "below_conduction_band_eV": 2.91}, {"charges": "0/-2", "above_valence_band_eV": 2.67, "below_conduction_band_eV": 0.77}], "formation_energy_with_fermi_level_at_valence_band_top_eV": {"+2": 0.02, "+1": 0.38, "0": 0.9, "-2": 6.23}, "formation_energy_with_fermi_level_in_mid_gap_eV": 0.9, "growth_for_these_energies": {"favours_the_defect": "most", "chemical_potentials_from_elements_at_0_K_eV": {"S": -0.28}, "in_equilibrium_with": ["solid Na₃AsS₄ (structure by analogy)"]}, "opposite_growth": {"chemical_potentials_from_elements_at_0_K_eV": {"S": -0.93}, "in_equilibrium_with": ["elemental As", "solid Na₂S from the Materials Project"], "adds_to_formation_energy_eV": 0.66}, "unpaired_electrons": {"+2": 0, "+1": 1, "0": 0, "-2": 0}, "capture_of_a_carrier": {"charge_before": 1, "captures": "electron", "zero_phonon_line_eV": 2.91, "relaxation_energy_eV": 0.55, "mean_phonon_energy_meV": 28, "huang_rhys_factor": 19.2, "classical_barrier_to_nonradiative_capture_eV": 2.56, "emission_peak_if_radiative_eV": 2.36, "emission_width_at_300_K_eV": 0.41}}, "ground_state": {"method": "r²SCAN", "program": "our DFT code", "energy_above_hull_meV_per_atom": 0, "magnetic_order": "none"}, "notes_on_the_results": {"notes": ["Charges from +2 to −2 were calculated, in a supercell of 56 atoms whose images lie 12.1 Å apart. There, at one mean-value k-point, away from Γ, VASP relaxed 16 defect structures with PBEsol, and then, with r²SCAN, the best at each charge that the defect held. A relaxation stops, often at its first step in the second functional, once it is predicted to gain under 4 meV more in the first or 8 meV in the second, and that gain is counted. One that runs out of steps may have up to 50 meV left. The size correction (after Kumagai and Oba) uses a static permittivity of 9.9.", "Aligned by the mean electrostatic potential, HSE06's valence-band top lies 0.34 eV below r²SCAN's, and its conduction-band bottom 0.21 eV above r²SCAN's, whose gap is 2.88 eV with the supercell's settings. Unless it is said below, a deep level stays put while those edges move, so its depth changes by that edge's shift.", "The level (0/−2) is where those two charges cross, but the charge −1 may be stable between them, since the search for a trapped hole found only one that has at most a quarter of its orbital on any one atom, and whose depth this method can't give. Such a carrier can still be a small polaron that one atom shares with its neighbours. By r²SCAN or r²SCAN+rVV10, with the self-interaction taken out, most that we examined had over two thirds of their orbital on seven atoms. The charge of 0 may not be stable at all, since the state at a charge of −1 may lie lower.", "At a charge of −2, it has 1 As at 2.10 Å and 3 Na at 2.78 to 2.83 Å, and one As atom has moved 1.0 Å away from it. At a charge of 0, it has 1 S at 2.03 Å, and one S atom has moved 1.0 Å away from it. At a charge of +1, with one unpaired electron and 57% of the atoms' spin on two S, it has 1 S at 1.99 Å, and one S atom has moved 0.8 Å away from it. At a charge of +2, it has 1 S at 2.03 Å and 1 As at 2.43 Å.", "From its element at 0 K, whatever else that would form, it costs 0.28 eV less.", "At a charge of +1 the defect can capture an electron from the conduction-band bottom, which frees 2.91 eV. The atoms then move, by 3.6 amu^½ Å in mass-weighted distance, and give 0.55 eV to phonons, so the emission peaks at 2.36 eV. Of that relaxation, 0.25 eV is the correction for the cell's size, mostly for the ions' polarisation beyond it. The motion and its forces are only those within the cell. By the forces that set off that motion, the phonons' mean energy is 28 meV, and so the Huang–Rhys factor is 19. That makes the band 0.29 eV wide at half its height in the cold, and 0.41 eV at 300 K. The two states' parabolas cross 2.6 eV up, which is the classical barrier to capture without light. Any error in HSE06's gap passes into these energies. Stiff modes rule the phonons' mean energy, so the Huang–Rhys factor is a lower bound. The electron is taken from its band's edge, though by this method it first traps itself in this crystal, by 0.75 eV, which would lower the zero-phonon line by as much. In our tests in GaN, this method's emission peaks were 0.15 to 0.9 eV too low.", "These further numbers aren't settled. A state at a charge of −1 isn't counted, since a carrier might trap itself more deeply. If it is counted, then by r²SCAN's own states, at +2, +1, 0, −1 and −2, the metastable (−1/−2) lies 1.12 eV below the conduction-band bottom. At a charge of −1 the search for a trapped hole found one that is bound by 2.48 eV, but only 24% of it lies on its leading atom. The distortion that traps the hole costs 0.63 eV, so that its light would peak at 0.31 eV.", "With the Fermi level less than 0.32 eV below the conduction-band bottom its energy is below zero, so it would form until it had pushed the Fermi level back.", "By this method, the last hole at a charge of +2 and +1 is bound hardly more deeply, if at all, than one that traps itself in the perfect crystal, which gains 0.67 eV with its self-interaction avoided. So it may belong or pass to the host, and those charges may not be stable. By this method, the last electron at a charge of −2 is bound hardly more deeply, if at all, than one that traps itself in the perfect crystal, which gains 0.75 eV with its self-interaction avoided. So it may belong or pass to the host, and that charge may not be stable. The charge +1 is stable by only 0.09 eV, which is within this method's error, so it may not be stable at all. Each charge's spin was chosen at a k-point that splits degenerate levels, and in PBEsol unless another came close there, so a higher one may be the true one. Only its likeliest places were calculated, so a lower one may have been missed. Only the nearest neighbours are listed, so longer bonds may be left out. HSE06 often makes so wide a gap too narrow, by a few tenths of an eV or, in the widest, by over 2 eV, so levels may lie further from one edge or both than is given, and one just inside the true gap may be missed. The edges' error also passes into the formation energies of charged states, and of those with a shallow or localised carrier.", "The remaining notes are on the crystal's structure and ground state.", "Learned potentials relaxed some other structures of this formula and put them higher, and DFT didn't calculate them, so one may still be lower."], "on_the_method": {"known_error": "This sort of defect wasn't checked systematically, but donors' levels deeper than 0.1 eV were 0.4 eV from measured ones on average, and anion vacancies' 0.6 eV; formation energies were 0.5 eV off for Schottky and Frenkel pairs, nearly all in halides, and a like calculation of neutral oxygen vacancies was 0.8 eV off."}}, "run_times": {"this_property": ["Our DFT code, r²SCAN single point (28 atoms, 3×3×3 k-mesh): 9 s on 4 vCPUs (Intel Xeon 6975P-C).", "Our DFT code, HSE06 single point with band energies (28 atoms, 3×3×3 k-mesh, bands at 2 k-points): 3.1 min on 16 vCPUs (Intel Xeon).", "Our DFT code, r²SCAN single point with band energies (28 atoms, 32 k-points, bands at 4 k-points): 14 s on 4 vCPUs (AMD EPYC).", "Our DFT code, r²SCAN DFPT Γ-point phonons, permittivity and Born charges with their ground state (28 atoms, 32 k-points, further k-points of its own for the field's response): 88 s on 16 vCPUs (AMD EPYC).", "pydefect, finite-size charge corrections, 21 runs: 2 to 5 s each on 4 vCPUs, summing to 73 s.", "Its runs, timed or not, include those on the perfect crystal, and any on an element, but not those behind its hull of competing phases."]}}